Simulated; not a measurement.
{"formula": "KCuS", "space_group": "Pnma", "property": "point defect", "of": {"defect": "K vacancy"}, "method": {"name": "HSE06 supercell at one k-point, with the atoms held where r²SCAN+rVV10 left them after a search in PBEsol, and corrected for its size", "program": "VASP 6.6.1, with our DFT code for the band gap and the permittivities, and pydefect 0.10.1 for the correction"}, "notes": ["Charges from +1 to −1 were calculated, in a supercell of 48 atoms whose images lie 12.1 Å apart. There, at one mean-value k-point, away from Γ, VASP relaxed five defect structures with PBEsol, and then, with r²SCAN+rVV10, the best at each charge that the defect held. A relaxation stops, often at its first step in the second functional, once it is predicted to gain under 4 meV more in the first or 8 meV in the second, and that gain is counted. One that runs out of steps may have up to 50 meV left. The size correction (after Kumagai and Oba) uses a static permittivity of 5.1 to 6.7 by axis.", "The remaining notes are on the crystal's structure and ground state.", "A real form can lie above another if it is made at high pressure or temperature. DFT can also misrank two forms, as r²SCAN puts rutile above anatase, and hcp Co above bcc.", "r²SCAN+rVV10 puts Cu's and Ag's filled d levels too high, so such a compound's gap is typically 0.6 to 1.1 eV too narrow, and can close."], "caution": "Some of these results are doubtful; see the notes after them.", "structure": {"cell": {"a": 10.629, "b": 5.224, "c": 6.179}, "sites": [["K", "4c", 0.1556, 0.25, 0.4791], ["Cu", "4a", 0, 0, 0], ["S", "4c", 0.4114, 0.25, 0.7278]], "relaxed_in": "r²SCAN+rVV10", "starting_structure": "a calculated one from the Materials Project"}, "values": {"stable_charges": null, "transition_levels": null}, "ground_state": {"method": "r²SCAN+rVV10", "program": "our DFT code", "energy_above_hull_meV_per_atom": 24, "magnetic_order": "none"}, "notes_on_the_results": {"notes": ["VASP then ran HSE06 on three of the defect's structures and on the perfect cell, with the atoms held. Those are the states that were stable in r²SCAN or might become so, and the hybrid hasn't tested any other charge. The valence-band top is the perfect cell's highest level, moved by r²SCAN's step from its k-point to the true top, and the gap of 2.9 eV is HSE06's by our DFT code.", "Its levels in HSE06 aren't settled, since not every run finished soundly.", "Counting from the valence-band top, the study from r²SCAN+rVV10's energies, in the same gap, has (0/−1) at 0.97 eV.", "These further numbers aren't settled. By HSE06's own states, at 0 and −1, (0/−1) lies 0.46 eV above the valence-band top.", "The remaining notes are on the crystal's structure and ground state.", "Another structure of this formula, one from Alexandria in space group Cmcm, lies 12 meV per atom below the crystal."], "on_the_method": {"known_error": "This sort of defect wasn't checked systematically, but donors' levels deeper than 0.1 eV were 0.3 eV from measured ones on average, and anion vacancies' 0.5 eV."}}, "run_times": {"this_property": ["Our DFT code, r²SCAN single point, 2 runs (12 atoms): 11 s (36 k-points) and 14 s (108 k-points) on 4 vCPUs (AMD EPYC).", "Our DFT code, r²SCAN single point with band energies (12 atoms, 36 k-points, bands at 67 k-points): 7 s on 16 vCPUs (AMD EPYC).", "Our DFT code, r²SCAN single point with band energies (12 atoms, 36 k-points, bands at 15 k-points): 12 s on 4 vCPUs (AMD EPYC).", "Our DFT code, HSE06 single point with band energies (12 atoms, 32 k-points, bands at 1 k-point): 89 s on 16 vCPUs (AMD EPYC).", "Our DFT code, r²SCAN single point with band energies (12 atoms, 64 k-points, bands at 4 k-points): 13 s on 4 vCPUs (AMD EPYC).", "Our DFT code, r²SCAN DFPT Γ-point phonons, permittivity and Born charges with their ground state (12 atoms, 48 k-points, further k-points of its own for the field's response): 76 s on 16 vCPUs (AMD EPYC).", "pydefect, finite-size charge corrections, 6 runs: 2 s each on 4 vCPUs, summing to 12 s.", "Its runs, timed or not, include those on the perfect crystal, and the semilocal search for the defect's structures."]}}